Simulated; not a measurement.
{"formula": "MgBe2Se3", "space_group": "Cc", "property": "quasiparticle band gap", "method": {"name": "G₀W₀ from r²SCAN, without phonons or spin–orbit coupling, but for the values that name the coupling", "program": "dft", "known_error": "In our tests on 44 semiconductors without heavy atoms, none an oxide, G₀W₀ from r²SCAN missed the measured band gap by 0.15 eV on average, and was more often too wide."}, "notes": ["For the gap with spin–orbit coupling, each band edge is moved as the coupling moves it in r²SCAN.", "Excitons absorb light below this gap: by some tens of meV in a covalent semiconductor, by up to several tenths of an eV in an oxide, and by 1 to 4 eV where molecular ions or separate groups, such as NO₂⁻ or VO₄³⁻, hold them.", "The DFT code gives the quasiparticle levels, and our own scripts extrapolate them in plane waves and k-points and interpolate them onto a denser mesh of k-points.", "Coordinates of k are in the reciprocal axes of the conventional cell."], "values": {"band_gap_eV": 4.4, "gap_type": "indirect", "valence_top_at": "Γ", "conduction_bottom_at": "zone-boundary point k = (0, 1, 0)", "least_direct_gap_eV": 4.67, "least_direct_gap_at": "zone-boundary point k = (0, 1, 0)", "numerical_error_eV": 0.08, "quasiparticle_weight_at_valence_top": 0.8, "quasiparticle_weight_at_conduction_bottom": 0.82, "gap_between_the_same_states_in_r²SCAN_eV": 3.18, "gap_between_the_same_states_with_bare_exchange_eV": 9.1, "band_gap_with_spin_orbit_eV": 4.29, "least_direct_gap_with_spin_orbit_eV": 4.66}, "structure": {"cell": {"a": 6.624, "b": 11.589, "c": 6.565, "beta": 108.44}, "sites": [["Mg", "4a", 0, 0.0877, 0], ["Be", "4a", 0.0024, 0.4167, 0.9946], ["Be", "4a", 0.4961, 0.2431, 0.9937], ["Se", "4a", 0.3549, 0.3986, 0.0964], ["Se", "4a", 0.3594, 0.2315, 0.6274], ["Se", "4a", 0.4054, 0.0803, 0.1305]], "relaxed_in": "r²SCAN", "starting_structure": "a calculated one from the Alexandria database"}, "ground_state": {"method": "r²SCAN", "program": "dft", "energy_above_hull_meV_per_atom": 51, "band_gap_eV": 3.18, "magnetic_order": "none"}, "notes_on_the_results": {"notes": ["On 27 k-points, with the screening and the empty bands cut off at 100 eV, G₀W₀'s gap is an unconverged 4.00 eV. Extrapolating the mesh, from 12 and 27 points, changes that by +0.02 eV. Extrapolating the basis, by runs with harder PAW files and cutoffs of up to 260 eV on a coarser mesh, and by a remainder that is fitted to higher cutoffs in small cells, changes it by +0.39 eV. The numerical error is about ±0.08 eV, mostly from the basis."]}, "run_times": {"this_property": ["G₀W₀@r²SCAN quasiparticle energies with their ground state, 4 runs (12 atoms): from 8 s (4 k-points, 605 bands, 100 eV screening cutoff) to 27 s (4 k-points, 1,217 bands, 165 eV screening cutoff) on 4 vCPUs (AMD EPYC), summing to 72 s.", "G₀W₀@r²SCAN quasiparticle energies with their ground state, 2 runs (12 atoms): 19 s (3×3×3 k-mesh, 605 bands, 100 eV screening cutoff) and 43 s (4 k-points, 2,342 bands, 260 eV screening cutoff) on 16 vCPUs.", "r²SCAN single point with band energies (12 atoms, 36 k-points, bands at 11 k-points): 10 s on 4 vCPUs (Intel Xeon 6975P-C).", "r²SCAN+SOC single point with band energies (12 atoms, 36 k-points, with a search for the band edges over many further k-points): 53 s on 4 vCPUs (Intel Xeon Platinum 8488C).", "Together these used 26 vCPU-minutes."]}}